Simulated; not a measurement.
{"formula": "SrCuSi2", "space_group": "Pnma", "property": "plasma frequency and Fermi velocity", "method": {"name": "r²SCAN", "program": "The DFT code and BoltzTraP2 26.3.1", "known_error": "In our tests on 28 metals, its plasma frequencies missed the measured ones by 13% in the median and were mostly too high, most of all in the magnets Fe and FeSn, at 1.7 and 2.6 times the measured."}, "notes": ["BoltzTraP2 interpolated the bands from 805 irreducible k-points. The sums over the Fermi surface are at 300 K, without spin–orbit coupling. The plasma frequency is Drude's, unscreened. All electrons are taken to have one mean free path λ, which isn't calculated. Correlations that make electrons heavier are left out."], "structure": {"cell": {"a": 7.11, "b": 4.087, "c": 10.788}, "sites": [["Sr", "4c", 0.128, 0.25, 0.1322], ["Cu", "4c", 0.131, 0.25, 0.4263], ["Si", "4c", 0.039, 0.25, 0.6458], ["Si", "4c", 0.2077, 0.25, 0.8443]], "relaxed_in": "r²SCAN", "starting_structure": "a calculated one from the Alexandria database"}, "values": {"plasma_frequency_eV": 3.1, "rms_fermi_velocity_1e5_m_per_s": 4.87, "resistivity_times_mean_free_path_1e-16_ohm_m2": 26.1, "lowest_plasma_frequency_eV": 2.04, "highest_plasma_frequency_eV": 4.38, "resistivity_times_mean_free_path_along_best_axis_1e-16_ohm_m2": 13.6, "resistivity_times_mean_free_path_along_worst_axis_1e-16_ohm_m2": 50.9}, "ground_state": {"method": "r²SCAN", "program": "dft", "energy_above_hull_meV_per_atom": 59, "magnetic_order": "none"}, "notes_on_the_results": {"notes": ["The plasma frequency is 4.38 eV along b, 2.33 along a and 2.04 along c, with a root mean square of 3.10. On their own k-mesh, these sums have 0.30 states per eV and atom at the Fermi level.", "The resistivity times λ is 13.6 × 10⁻¹⁶ Ω m² along b, 46.3 along a and 50.9 along c, with a harmonic mean of 26.1."]}, "run_times": {"this_property": ["r²SCAN single point with band energies, 7 runs (16 atoms, 144 k-points): from 11 s (bands at 54 k-points) to 50 s (bands at 320 k-points) on 16 vCPUs, summing to 3.4 min.", "BoltzTraP2, band interpolation and Boltzmann transport, 4 runs (16 atoms, 6 bands): from 4 s (54 irreducible k-points) to 8 s (805 irreducible k-points) on 4 vCPUs (AMD EPYC), summing to 20 s.", "Together these used 56 vCPU-minutes."]}}